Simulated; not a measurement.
{"formula": "Tl2Cd2(SO4)3", "space_group": "P2_13", "property": "the elastic constants, and the bulk, shear and Young's moduli", "method": {"name": "small strains, starting from the crystal as relaxed in r²SCAN", "program": "VASP 6.6.1", "run_in": "r²SCAN", "as_run": ["VASP strained the relaxed crystal, in r²SCAN."], "in_general": "The cell is strained slightly along each independent direction, its atoms are relaxed, and the elastic constants are read from the stresses, in the ground state's own method and magnetic order. The moduli are Hill's means for a dense polycrystal at 0 K. They say how a perfect crystal gives at first, and nothing of when it yields or breaks. Our DFT code, VASP or ABINIT gives the forces and stresses, and our own scripts fit the constants to them. Outside our DFT code they also relax the atoms, and they correct VASP's stress for its cutoff."}, "notes": ["VASP strained the relaxed crystal, in r²SCAN."], "caution": "Some of these results are doubtful; see the notes after them.", "structure": {"cell": {"a": 10.397}, "sites": [["Tl", "4a", 0.054, 0.054, 0.054], ["Tl", "4a", 0.8186, 0.8186, 0.8186], ["Cd", "4a", 0.3315, 0.3315, 0.3315], ["Cd", "4a", 0.5863, 0.5863, 0.5863], ["S", "12b", 0.0134, 0.2258, 0.376], ["O", "12b", 0.0059, 0.5925, 0.1718], ["O", "12b", 0.0089, 0.0673, 0.7487], ["O", "12b", 0.0268, 0.817, 0.2245], ["O", "12b", 0.0883, 0.8508, 0.7456]], "relaxed_in": "r²SCAN", "starting_structure": "a measured one from the Crystallography Open Database"}, "values": {"bulk_modulus_in_GPa": null, "shear_modulus_in_GPa": null, "Young's_modulus_in_GPa": null}, "notes_on_the_results": {"notes": ["Stiffness: a strain of about 1% moves atoms by up to 0.53 Å, too far for the stresses to be taken as linear in it, so there are no reliable elastic constants. The crystal is very soft along that motion, or unstable. Atoms of the site O2 move furthest, one of them roughly along [1−20], under the strain ε₂ = +1%, ε₅ = −1.5%.", "A linear fit to the stresses all the same gives, in GPa, C₁₁ = 86.7, C₁₂ = 45.0, C₄₄ = 12.8 (atoms relaxed under strains of about 1%). Hill's mean of those gives a bulk modulus of 58.9 GPa and a shear modulus of 15.6 GPa. These numbers may be far off, and don't count as results."]}, "run_times": {"this_calculation": ["The learned potential PET-OMat, finite-difference Hessian to precondition DFT's relaxation, 2 runs (76 atoms): 73 to 75 s each on 4 vCPUs (AMD EPYC).", "VASP, r²SCAN relaxation in a fixed cell for the elastic constants, unconverged (76 atoms, 3×3×3 k-mesh, 26 steps): 9.0 h on 32 vCPUs (AMD EPYC).", "VASP, r²SCAN single point for the elastic constants (76 atoms, 3×3×3 k-mesh): 44 min on 16 vCPUs (AMD EPYC).", "VASP, r²SCAN relaxation in a fixed cell for the elastic constants (76 atoms, 3×3×3 k-mesh, 26 steps): 8.0 h on 32 vCPUs (AMD EPYC).", "Together these used 556 vCPU-hours."]}}